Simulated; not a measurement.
{"formula": "CsCdAuS2", "space_group": "Cmme", "property": "electronic permittivity and Born charges", "method": {"name": "HSE06 perturbation theory, with the ions held, on the structure from r²SCAN+rVV10", "program": "dft", "known_error": "In our tests of HSE06 on 19 crystals without moments, the electronic permittivity was typically 2% from the measured one, and at worst 35% too low."}, "notes": ["Those differ slightly, which adds to the error of any difference between the runs, and can by itself fail a check.", "The indices and the reflectance, at normal incidence, hold well below the gap and above the vibrations, and the polarisability is by Clausius and Mossotti's relation. A single permittivity is a mean over directions, and the single index and the reflectance follow from the mean electronic permittivity. The principal indices are listed lowest first, and the birefringence is their spread.", "Tensors have x along a and y in the plane of a and b, and a Born tensor is that of the atom at its site's listed position, with a row for each direction of the field.", "The structure's stability wasn't tested in HSE06.", "The values leave out spin–orbit coupling.", "The remaining notes are on the crystal's structure and ground state.", "The gap in r²SCAN+rVV10 is typically 20 to 30% too narrow, by our tests.", "With spin–orbit coupling a gap in r²SCAN+rVV10 is usually too narrow, so it needn't be nearer the real one than the gap without."], "caution": "Some of these results are doubtful; see the notes after them.", "values": {"electronic_permittivity": 4.69, "refractive_index": 2.17, "principal_refractive_indices": [2.023, 2.215, 2.256], "birefringence": 0.233, "reflectance_below_the_gap": 0.136, "electronic_polarisability_Å3_per_formula_unit": 18.2, "electronic_permittivity_tensor": [[4.9, 0, 0], [0, 4.09, 0], [0, 0, 5.09]], "born_charges_e": [{"site": "Cs", "mean": 1.48, "tensor": [[1.26, 0, 0], [0, 1.78, 0], [0, 0, 1.39]]}, {"site": "Cd", "mean": 1.98, "tensor": [[2.51, 0, 0], [0, 1.15, 0], [0, 0, 2.28]]}, {"site": "Au", "mean": 0.26, "tensor": [[0.18, 0, 0], [0, 0.09, 0.63], [0, 0.91, 0.5]]}, {"site": "S", "mean": -1.86, "tensor": [[-1.98, 0, 0], [0, -1.51, 0.04], [0, 0.22, -2.09]]}]}, "structure": {"cell": {"a": 6.532, "b": 13.949, "c": 6.056}, "sites": [["Cs", "4g", 0, 0.25, 0.2713], ["Cd", "4a", 0.25, 0, 0], ["Au", "4d", 0, 0, 0.5], ["S", "8m", 0, 0.1103, 0.7869]], "relaxed_in": "r²SCAN+rVV10", "starting_structure": "a measured one from the Crystallography Open Database"}, "ground_state": {"method": "r²SCAN+rVV10", "program": "dft", "energy_above_hull_meV_per_atom": 0, "magnetic_order": "none"}, "notes_on_the_results": {"notes": ["The field's k-mesh was a little too coarse. So HSE06's response is corrected by two thirds of the change that r²SCAN shows from that mesh to a converged one, since HSE06's electronic permittivity changed by about that share in our tests. Uncorrected, the mean electronic permittivity is 4.61."]}, "run_times": {"this_property": ["HSE06 single point (10 atoms, 16 k-points): 13 s on 16 vCPUs (AMD EPYC).", "HSE06 DFPT permittivity and Born charges with their ground state (10 atoms, 16 k-points): 11 min on 16 vCPUs (AMD EPYC).", "r²SCAN DFPT permittivity and Born charges with their ground state (10 atoms, 16 k-points): 1.7 min on 4 vCPUs (AMD EPYC).", "r²SCAN DFPT permittivity and Born charges with their ground state (10 atoms, 48 k-points, further k-points of its own for the field's response): 31 s on 16 vCPUs (AMD EPYC).", "Together these used 3.4 vCPU-hours."]}}